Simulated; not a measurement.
{"formula": "Li3CuNp2S6", "space_group": "C2/m", "property": "orbital make-up of the electronic states", "method": {"name": "r²SCAN, with Löwdin's projections of the states", "program": "our DFT code", "known_error": "In our tests on 61 crystals, our DFT code and VASP agreed within 0.05 eV on a centre and 1 point on a share nine times in ten, but another choice of orbitals often changes a share by 10 to 60% of itself, and typically moves a centre by 0.1 eV, or by 0.3 for an early metal's d and 0.7 for a metal's p."}, "notes": ["Our DFT code projects the states on free atoms' orbitals, made orthogonal by Löwdin's method, and our own script averages over energy, so counts and shares are approximate.", "A shell's centre is the mean energy of the middle 80% of its filled states, over all its element's atoms, and its marks are the means around their 10% and 90% points. Its count includes its share of the bonds, so a formally empty shell has one too.", "Energies are from the valence-band top, and states are counted down to −12 eV, or −17 for Np 6d and S 3p. A shell may have gaps between its marks, so its centre is a mean and needn't be a level. Weight in a distant band can pull a mark far out, and the centre too.", "In reality the 5f states of Np are much changed by spin–orbit coupling and by correlation, which are left out, so their figures are only a rough guide.", "The shares of the highest filled and the lowest empty state are means over any states that are degenerate with them. Those within 0.3 eV can differ, since a flatter band nearby can outweigh that state.", "The rest of the states lies in shells that aren't named, such as most elements' outer s, or in no orbital, as between the atoms. Most metals' empty p shells aren't projected on, so their neighbours' counts and shares take in part of that weight.", "The d shell of Np is wide enough to take in part of the neighbours' states, so its weight in the filled states can be too high.", "The remaining notes are on the crystal's structure and ground state.", "A partly filled 5f shell has several states in r²SCAN, and a calculation can end in one that is up to 0.1 eV per atom above the lowest, with another gap and another ranking of the magnetic orders.", "The ground state's moments on neptunium are the spins alone, without the orbital moments that spin–orbit coupling brings. The real moments on neptunium, and their order, may be quite different, or they may vanish.", "r²SCAN puts the filled 5f levels of neptunium too high and the empty ones too low, so the real gap may be much wider than r²SCAN's.", "r²SCAN can choose the wrong magnetic order, or give one to a crystal that really has none."], "structure": {"cell": {"a": 6.622, "b": 11.435, "c": 6.542, "beta": 109.67}, "sites": [["Li", "2a", 0, 0, 0], ["Li", "4g", 0, 0.3371, 0], ["Cu", "2d", 0, 0.5, 0.5], ["Np", "4h", 0, 0.1669, 0.5], ["S", "4i", 0.2514, 0, 0.7499], ["S", "8j", 0.2476, 0.3352, 0.7478]], "relaxed_in": "r²SCAN", "starting_structure": "a calculated one from the Alexandria database"}, "values": {"filled_shells": {"Cu 3d": {"electrons_per_atom": 9.8, "centre_eV": -1.23, "lower_mark_eV": -2.7, "upper_mark_eV": -0.3}, "Np 6d": {"electrons_per_atom": 2.3, "centre_eV": null, "lower_mark_eV": null, "upper_mark_eV": -2.1}, "Np 5f": {"electrons_per_atom": 3.9, "centre_eV": -1.26, "lower_mark_eV": -2.7, "upper_mark_eV": -0.7}, "S 3p": {"electrons_per_atom": 4.7, "centre_eV": -2.88, "lower_mark_eV": -4.3, "upper_mark_eV": -1.3}}, "shares_within_0.3_eV_of_the_valence_band_top_percent": {"Cu 3d": 46, "S 3p": 35, "Np 5f": 14, "Np 6d": 2, "the rest": 3}, "shares_within_0.3_eV_of_the_conduction_band_bottom_percent": {"Np 5f": 82, "S 3p": 8, "Np 6d": 6, "Cu 3d": 2, "the rest": 3}, "shares_of_the_highest_filled_state_percent": {"S 3p": 41, "Cu 3d": 39, "Np 5f": 16, "Np 6d": 1, "the rest": 3}, "shares_of_the_lowest_empty_state_percent": {"Np 5f": 82, "Np 6d": 8, "S 3p": 5, "the rest": 5}}, "ground_state": {"method": "r²SCAN", "program": "our DFT code", "energy_above_hull_meV_per_atom": 60, "magnetic_order": "antiferromagnetic"}, "notes_on_the_results": {"notes": ["Part of Np 6d lies far down, among the s bands, which pull its lower mark down to −12.6 eV, and can pull its centre too, which comes out at −4.95 eV, so neither is given as a value."]}, "run_times": {"this_property": ["Our DFT code, r²SCAN single point with density of states (24 atoms, 75 k-points, 405-point k-mesh for the density of states, spin-polarised): 3.7 min on 16 vCPUs (AMD EPYC)."]}}